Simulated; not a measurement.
{"reaction": "GeMe3(dmae) → GeMe3 + dmae", "what": "Loss of dmae from (2-dimethylaminoethoxy)trimethylgermane as a radical, in the gas", "ligands": {"Me": "methyl", "dmae": "2-dimethylaminoethoxo"}, "about": "Each species is calculated as one uncharged molecule in vacuum, in its lowest form found, whatever its form in a real solid, liquid or vapour. Molecules are chosen to fill series, and some have never been made.", "series": ["Loss of dmae from MMe3(dmae) as a radical, in the gas", "Loss of X from GeMe3X as a radical, in the gas"], "method": {"program": "The DFT code, in Gaussian basis sets, with all electrons and scalar relativity (X2C).", "structures": "Shapes, conformers and spins were searched with the learned potential OrbMol-v2. The lowest few of each spin were then relaxed in PBE0-D3(BJ), which also gave the harmonic vibrations. That used x2c-TZVPPall on C and H, and the energies' basis on other atoms.", "energies": "Single points on those structures, each with a search for lower electronic states, in x2c-TZVPPall (quadruple zeta from K on) with added diffuse functions, and with no counterpoise correction. Open shells are unrestricted, and so is a singlet where that lowers it. Each species has the spin that is lowest in ωB97M-V, which is the main method. ωB97M(2) is a double hybrid.", "CCSD(T)": "On restricted Hartree–Fock orbitals, in x2c-TZVPPall, plus MP2's change on going to x2c-QZVPPall with added diffuse functions. Hf to Hg instead have cc-pwCVTZ-PP and cc-pwCVQZ-PP, with core potentials. The valence is correlated, with any shells just under it, and the rest is frozen. It isn't extrapolated to a complete basis.", "thermal_terms": "An ideal gas at 1 bar, of rigid rotors with PBE0-D3(BJ)'s unscaled harmonic vibrations. The entropy of modes under about 100 cm⁻¹ is damped by Grimme's formula. Only one conformer counts, so entropies and free energies of floppy molecules are rough. All the methods share these terms, and the spin–orbit shift.", "charges_and_bond_orders": "Intrinsic charges and spin populations come from the DFT code's own form of intrinsic atomic orbitals, and bond orders are Wiberg–Mayer indices in similar orbitals.", "spin_orbit_coupling": "Only degenerate radicals' first-order lowering is counted, from their PBE0 orbitals, or for a free atom from the DFT code's built-in PBE atom."}, "check_against_measurements": "This reaction counts as unchecked, as the check had too few cases like it. On 36 measured main-group bond enthalpies (nearly all to H, halogens or alkyls, and none of them to Ga or In), ωB97M-V is off by a mean of 10 kJ/mol (3.1%), and passes the marks that were set beforehand.", "check_of_the_search": "Of 139 random reactions that were searched again, with 2.5 times the effort and other random starts, 0 of 263 species and 2 of 32 saddles came out over 4 kJ/mol lower. The largest fall in a barrier was 41 kJ/mol (13%). The reaction enthalpies moved by a mean of 0.1 kJ/mol (0.04%). That leaves out 1 whose repeat hadn't ended.", "products_less_reactants": {"enthalpy_at_298_K_kJ_per_mol": {"ωB97M-V": 388.8, "PBE0-D3(BJ)": 360.4, "r²SCAN-D4": 341.9, "ωB97M(2)": 397.8, "CCSD(T)": 404.1}, "agreement": "The 5 values agree on its sign. They span 62 kJ/mol, or 16% of ωB97M-V's.", "its_parts_kJ_per_mol": {"ωB97M-V electronic energy": 401.8, "spin–orbit shift": 0.0, "PBE0-D3(BJ) zero-point energy": -14.3, "heating to 298 K": 1.4}, "PBE0-D3(BJ)_entropy_at_298_K_J_per_mol_K": 196, "ωB97M-V_Gibbs_energy_at_1_bar_kJ_per_mol": {"298 K": 330, "500 K": 288, "700 K": 247}, "D3(BJ)_dispersion's_part_of_PBE0's_value_kJ_per_mol": 18.7}, "the_broken_bond_in_PBE0-D3(BJ)": {"ligand": "dmae", "binds": "by 1 of its 2 possible donor atoms", "distances_Å": {"Ge–O": 1.795, "Ge–N": 3.388}, "sum_of_those_bonds'_orders": 0.75, "relaxed_force_constant_N_per_m": 337, "ligand's_intrinsic_charge_e": -0.44, "ligand's_Bader_charge_e": -0.67, "electronic_energy_to_part_the_unrelaxed_fragments_kJ_per_mol": 402, "their_relaxation_afterwards_kJ_per_mol": {"the rest": -3, "the ligand": -26}}, "ceilings_on_the_rate": {"method": "A rough ceiling, as no path was searched: the equilibrium constant, times the rate at which the two products would rejoin if every collision of hard spheres 5 Å across did so, and at most kT/h. A barrier to rejoining, a change of spin or the need to line up makes the real rate lower, perhaps by powers of ten. It's the forward rate alone, in the high-pressure limit, so a small molecule at a reactor's pressure can be far slower, and a surface far faster. The rates aren't checked against measurements, and an error of 10 kJ/mol changes one 8-fold at 300 °C. The methods share their entropies, whose error can be tenfold too, and isn't in the spread.", "200 °C": {"log10_of_the_rate_per_s": {"ωB97M-V": -22.7, "PBE0-D3(BJ)": -19.6, "r²SCAN-D4": -17.5, "ωB97M(2)": -23.7, "CCSD(T)": -24.4}, "spread_across_methods_in_powers_of_ten": 6.9, "in_ωB97M-V": {"set_by": "the products' parting", "ΔH_kJ_per_mol": 388, "log10_of_the_prefactor_of_exp(−ΔH/RT)_per_s": 20.1}}, "300 °C": {"log10_of_the_rate_per_s": {"ωB97M-V": -15.2, "PBE0-D3(BJ)": -12.6, "r²SCAN-D4": -10.9, "ωB97M(2)": -16.0, "CCSD(T)": -16.6}, "spread_across_methods_in_powers_of_ten": 5.7, "in_ωB97M-V": {"set_by": "the products' parting", "ΔH_kJ_per_mol": 387, "log10_of_the_prefactor_of_exp(−ΔH/RT)_per_s": 20.0}}, "400 °C": {"log10_of_the_rate_per_s": {"ωB97M-V": -9.9, "PBE0-D3(BJ)": -7.7, "r²SCAN-D4": -6.3, "ωB97M(2)": -10.6, "CCSD(T)": -11.1}, "spread_across_methods_in_powers_of_ten": 4.8, "in_ωB97M-V": {"set_by": "the products' parting", "ΔH_kJ_per_mol": 386, "log10_of_the_prefactor_of_exp(−ΔH/RT)_per_s": 20.0}}}, "species": [{"species": "GeMe3(dmae)", "name": "(2-dimethylaminoethoxy)trimethylgermane", "formula": "C7H19GeNO", "spin": "singlet", "starts_relaxed": {"by the learned potential": 40, "by DFT, until clearly higher": 3}, "in_PBE0-D3(BJ)": {"bonds_to_the_centre": [{"ligand": "Me", "count": 3, "distances_Å": {"Ge–C": 1.943}, "bond_order": 0.88, "relaxed_force_constant_N_per_m": 257, "ligand's_intrinsic_charge_e": -0.26}, {"ligand": "dmae", "count": 1, "binds": "by 1 of its 2 possible donor atoms", "distances_Å": {"Ge–O": 1.795, "Ge–N": 3.388}, "sum_of_those_bonds'_orders": 0.75, "relaxed_force_constant_N_per_m": 337, "ligand's_intrinsic_charge_e": -0.44}], "angles_degrees": {"C–Ge–C": [110, 111, 113], "C–Ge–O": [102, 110]}, "centre's_charge_e": {"intrinsic": 1.21, "Bader": 1.83}, "dipole_moment_D": 1.65, "highest_filled_level_eV": -6.29, "orbital_gap_eV": 6.03, "zero_point_energy_kJ_per_mol": 667.7, "entropy_at_298_K_J_per_mol_K": 513, "strongest_harmonic_infrared_bands_[cm⁻¹,km/mol]": [[614, 61], [833, 121], [1160, 171], [2945, 196], [2992, 62]], "atoms_Å": "Ge 0.000 0.000 0.000; C 0.628 -1.761 -0.532; H 1.270 -2.181 0.239; H -0.221 -2.426 -0.700; H 1.193 -1.679 -1.461; C -0.481 0.098 1.882; H -0.652 1.132 2.182; H -1.403 -0.462 2.045; H 0.303 -0.332 2.503; C -1.476 0.550 -1.136; H -2.304 -0.156 -1.058; H -1.827 1.540 -0.848; H -1.146 0.587 -2.175; O 1.236 1.243 -0.387; C 2.194 1.709 0.517; C 3.364 0.759 0.684; N 3.028 -0.420 1.460; C 3.874 -1.544 1.135; C 3.056 -0.155 2.879; H 1.749 1.932 1.498; H 2.576 2.658 0.126; H 3.667 0.441 -0.316; H 4.221 1.299 1.127; H 4.937 -1.363 1.373; H 3.796 -1.772 0.071; H 3.552 -2.424 1.695; H 2.699 -1.029 3.429; H 2.405 0.684 3.126; H 4.071 0.086 3.240"}}, {"species": "GeMe3", "name": "trimethylgermanium", "formula": "C3H9Ge", "spin": "doublet", "⟨S²⟩_in_ωB97M-V": 0.751, "starts_relaxed": {"by the learned potential": 16, "by DFT, until clearly higher": 1}, "in_PBE0-D3(BJ)": {"bonds_to_the_centre": [{"ligand": "Me", "count": 3, "distances_Å": {"Ge–C": 1.962}, "bond_order": 0.94, "relaxed_force_constant_N_per_m": 238, "ligand's_intrinsic_charge_e": -0.24}], "angles_degrees": {"C–Ge–C": [110]}, "centre's_charge_e": {"intrinsic": 0.71, "Bader": 1.12}, "centre's_intrinsic_spin_population": 0.85, "dipole_moment_D": 0.63, "highest_filled_level_eV": -5.24, "orbital_gap_eV": 3.33, "zero_point_energy_kJ_per_mol": 285.1, "entropy_at_298_K_J_per_mol_K": 354, "strongest_harmonic_infrared_bands_[cm⁻¹,km/mol]": [[592, 64], [840, 120], [3043, 33], [3132, 24], [3158, 20]], "atoms_Å": "Ge 0.000 0.000 0.000; C 1.305 0.403 -1.408; H 0.815 0.469 -2.379; H 1.784 1.363 -1.193; H 2.074 -0.368 -1.454; C -1.364 1.409 0.058; H -0.885 2.368 0.274; H -2.096 1.201 0.838; H -1.881 1.484 -0.898; C 0.912 -0.106 1.733; H 1.391 0.853 1.950; H 1.676 -0.882 1.718; H 0.201 -0.328 2.529"}}, {"species": "dmae", "name": "2-dimethylaminoethoxyl radical", "formula": "C4H10NO", "smiles": "CN(C)CC[O]", "spin": "doublet", "⟨S²⟩_in_ωB97M-V": 0.758}], "run_times": ["search over shapes, conformers and spins, with the learned potential OrbMol-v2, 3 runs (13 to 29 atoms): 43 to 432 s each on 4 vCPUs (AMD EPYC).", "PBE0-D3(BJ) relaxations and vibrations, in the DFT code (29 atoms): 218 s on 16 vCPUs (AMD EPYC).", "single points in four functionals, with PBE0's charges and bond orders, in the DFT code (29 atoms): 110 s on 16 vCPUs (AMD EPYC).", "PBE0-D3(BJ) relaxations and vibrations, in the DFT code, 2 runs (13 to 16 atoms): 67 to 90 s each on 4 vCPUs (AMD EPYC).", "single points in four functionals, with PBE0's charges and bond orders, in the DFT code, 2 runs (13 to 16 atoms): 63 to 119 s each on 4 vCPUs (AMD EPYC).", "CCSD(T) in a triple-zeta basis, and MP2 in a quadruple-zeta one, in the DFT code (29 atoms): 53 s on one H200.", "CCSD(T) in a triple-zeta basis, and MP2 in a quadruple-zeta one, in the DFT code, 2 runs (13 to 16 atoms): 96 to 837 s each on 16 vCPUs (AMD EPYC).", "PBE0-D3(BJ) single points of the two unrelaxed fragments, in the DFT code (16 atoms): 10 s on 8 vCPUs (AMD EPYC)."]}